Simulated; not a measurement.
{"formula": "Pt2Cu3Ga", "space_group": "C2/c", "property": "relaxed structure and formation energy", "method": {"name": "r²SCAN", "program": "our DFT code", "known_error": "On alloys and other crystals with few anions or none in our tests, it missed measured formation enthalpies by 0.05 eV per atom and volumes by 1.5% on average. Its competing phases and elements may have used any of our builds. Put on one zero, their energies agreed within 0.13 meV per atom in nine of ten, but about one magnetic run in fifty ended in another state."}, "notes": ["A learned potential took the relaxation's first steps, and DFT finished it. No distortion of lower symmetry was looked for, except any that an order of spins or orbitals brings, so the crystal may be unstable against one.", "The values with spin–orbit coupling rest on a further run, with no atom moved. All the others leave it out. In our tests on six compounds, our DFT code and VASP differed by 0.01 eV per atom on average in the coupling's effect on the formation energy.", "The hull is built from a list of measured and predicted phases of these elements, in the same method. Most of those were relaxed by a learned potential and then loosely by DFT, which in a few left the potential's cell as it was.", "In our tests the cohesive energies of 22 transition metals missed by 0.4 eV per atom on average, and a compound carries its elements' errors in proportion.", "The states at the Fermi level are averaged over about 0.1 eV.", "A label such as Cu1 counts that element's sites, in the structure's order.", "The formation energy is relative to fcc Pt, fcc Cu and α-Ga.", "Our list of phases has no other structure of this formula, so none was compared."], "structure": {"cell": {"a": 6.843, "b": 7.101, "c": 6.81, "beta": 105.92}, "sites": [["Pt", "8f", 0.1224, 0.2424, 0.1227], ["Cu", "4e", 0, 0.5769, 0.25], ["Cu", "8f", 0.2382, 0.4156, 0.5096], ["Ga", "4e", 0, 0.9122, 0.25]], "relaxed_in": "r²SCAN", "before_relaxation": {"source": "a calculated one from the Alexandria database", "space_group": "C2/c", "cell": {"a": 6.905, "b": 7.181, "c": 6.89, "beta": 105.55}, "sites": [["Pt", "8f", 0.1222, 0.2431, 0.1228], ["Cu", "4e", 0, 0.5774, 0.25], ["Cu", "8f", 0.239, 0.4158, 0.5088], ["Ga", "4e", 0, 0.9125, 0.25]]}}, "values": {"formation_energy_eV_per_atom": -0.283, "energy_above_hull_meV_per_atom": 80, "cohesive_energy_eV_per_atom": 4.6, "band_gap_eV": 0.0, "states_at_fermi_level_per_eV_per_atom": 0.27, "unenhanced_sommerfeld_coefficient_mJ_per_K2_per_mol_of_atoms": 0.64, "density_g_per_cm3": 13.58, "volume_Å3_per_atom": 13.26, "magnetic_order": "none", "formation_energy_with_spin_orbit_eV_per_atom": -0.266, "band_gap_with_spin_orbit_eV": 0.0, "states_at_fermi_level_with_spin_orbit_per_eV_per_atom": 0.28, "dimensions_of_bonding": 3, "is_polar": false, "nearest_neighbours_Å": {"Cu–Cu": 2.35, "Cu–Ga": 2.38, "Pt–Cu": 2.67}, "neighbours": {"Pt": "9 Cu at 2.67 to 2.82 Å, 3 Ga (1 at 2.68, 1 at 2.71 and 1 at 2.77 Å) and 2 Pt at 2.72 and 2.73 Å", "Cu1": "4 Cu (2 at 2.35 and 2 at 2.61 Å), 1 Ga at 2.38 Å and 6 Pt (2 at 2.74, 2 at 2.75 and 2 at 2.76 Å)", "Cu2": "3 Cu (1 at 2.35, 1 at 2.36 and 1 at 2.61 Å), 2 Ga at 2.40 and 2.84 Å and 6 Pt at 2.67 to 2.82 Å", "Ga": "5 Cu (1 at 2.38, 2 at 2.40 and 2 at 2.84 Å) and 6 Pt (2 at 2.68, 2 at 2.71 and 2 at 2.77 Å)"}, "shortest_distances_of_other_pairs_Å": {"Ga–Ga": 3.63}, "lowest_mixture_of_other_formulas": [{"formula": "Pt2Cu5Ga", "space_group": "Pbam", "share_of_atoms": 0.667, "formation_energy_eV_per_atom": -0.285, "structure_is_from": "Alexandria"}, {"formula": "Pt2CuGa", "space_group": "I4/mmm", "share_of_atoms": 0.333, "formation_energy_eV_per_atom": -0.521, "structure_is_from": "OQMD"}], "energy_above_that_mixture_meV_per_atom": 80}, "notes_on_the_results": {"notes": ["No lower state came from starting with parallel spins.", "Its electrons could fill whole bands, but these overlap the next by at least 1.74 eV."]}, "run_times": {"relaxation_and_ground_state": ["The learned potential PET-MAD, first guess at the structure, which DFT may not use (12 atoms): 15 s on 4 vCPUs (AMD EPYC).", "Our DFT code, r²SCAN single point, 2 runs (12 atoms): 24 s (75 k-points, spin-polarised) and 27 s (245 k-points, light settings) on 4 vCPUs (Intel Xeon).", "Our DFT code, r²SCAN single point, 3 runs (12 atoms): from 9 s (245 k-points, spin-polarised, light settings) to 16 s (600 k-points) on 16 vCPUs, summing to 34 s.", "Our DFT code, r²SCAN relaxation, 2 runs (12 atoms): 26 s (252 k-points, 6 steps) and 36 s (600 k-points, 4 steps) on 16 vCPUs (Intel Xeon).", "Our DFT code, r²SCAN single point with band energies (12 atoms, 288 k-points, bands at 399 k-points): 26 s on 16 vCPUs (Intel Xeon).", "Our DFT code, r²SCAN single point with density of states (12 atoms, 147 k-points, 1,176-point k-mesh for the density of states): 15 s on 16 vCPUs (Intel Xeon).", "Our DFT code, r²SCAN+SOC single point with density of states (12 atoms, 147 k-points, 1,176-point k-mesh for the density of states): 89 s on 16 vCPUs (Intel Xeon).", "Together these used 65 vCPU-minutes."]}}